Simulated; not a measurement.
{"reaction": "[Ca(Me-amd)2]2 → 2 Ca(Me-amd)2", "what": "Splitting the dimer of bis(N,N'-dimethylacetamidinato)calcium, in the gas", "ligands": {"Me-amd": "N,N'-dimethylacetamidinato"}, "about": "Each species is calculated as one uncharged molecule in vacuum, in its lowest form found, whatever its form in a real solid, liquid or vapour. Molecules are chosen to fill series, and some have never been made.", "series": ["Splitting the dimer of M(Me-amd)2, in the gas", "Splitting the dimer of CaZ2, in the gas"], "method": {"program": "The DFT code, in Gaussian basis sets, with all electrons and scalar relativity (X2C).", "structures": "Shapes, conformers and spins were searched with the learned potential OrbMol-v2. The lowest few of each spin were then relaxed in PBE0-D3(BJ), which also gave the harmonic vibrations. That used x2c-TZVPPall on C and H, and the energies' basis on other atoms.", "energies": "Single points on those structures, each with a search for lower electronic states, in x2c-TZVPPall (quadruple zeta from K on) with added diffuse functions, and with no counterpoise correction. Open shells are unrestricted, and so is a singlet where that lowers it. Each species has the spin that is lowest in ωB97M-V, which is the main method. ωB97M(2) is a double hybrid.", "thermal_terms": "An ideal gas at 1 bar, of rigid rotors with PBE0-D3(BJ)'s unscaled harmonic vibrations. The entropy of modes under about 100 cm⁻¹ is damped by Grimme's formula. Only one conformer counts, so entropies and free energies of floppy molecules are rough. All the methods share these terms, and the spin–orbit shift.", "charges_and_bond_orders": "Intrinsic charges and spin populations come from the DFT code's own form of intrinsic atomic orbitals, and bond orders are Wiberg–Mayer indices in similar orbitals.", "spin_orbit_coupling": "Only degenerate radicals' first-order lowering is counted, from their PBE0 orbitals, or for a free atom from the DFT code's built-in PBE atom."}, "check_against_measurements": "This reaction counts as unchecked, as the check had too few cases like it. On 20 measured enthalpies of splitting dimers (halides of Li, Na, K, Al, Ga, In, Sn and Fe, and Al2Me6), ωB97M-V is off by a mean of 5 kJ/mol (3.1%), and passes the marks that were set beforehand.", "check_of_the_search": "Of 139 random reactions that were searched again, with 2.5 times the effort and other random starts, 0 of 263 species and 2 of 32 saddles came out over 4 kJ/mol lower. The largest fall in a barrier was 41 kJ/mol (13%). The reaction enthalpies moved by a mean of 0.1 kJ/mol (0.04%). That leaves out 1 whose repeat hadn't ended.", "products_less_reactants": {"enthalpy_at_298_K_kJ_per_mol": {"ωB97M-V": 180.2, "PBE0-D3(BJ)": 176.0, "r²SCAN-D4": 174.3, "ωB97M(2)": 181.8}, "agreement": "The 4 values agree on its sign. They span 8 kJ/mol, or 4% of ωB97M-V's.", "its_parts_kJ_per_mol": {"ωB97M-V electronic energy": 185.3, "spin–orbit shift": 0.0, "PBE0-D3(BJ) zero-point energy": -2.4, "heating to 298 K": -2.7}, "PBE0-D3(BJ)_entropy_at_298_K_J_per_mol_K": 175, "ωB97M-V_Gibbs_energy_at_1_bar_kJ_per_mol": {"298 K": 128, "500 K": 89, "700 K": 51}, "D3(BJ)_dispersion's_part_of_PBE0's_value_kJ_per_mol": 46.0}, "ceilings_on_the_rate": {"method": "A rough ceiling, as no path was searched: the equilibrium constant, times the rate at which the two products would rejoin if every collision of hard spheres 5 Å across did so, and at most kT/h. A barrier to rejoining, a change of spin or the need to line up makes the real rate lower, perhaps by powers of ten. It's the forward rate alone, in the high-pressure limit, so a small molecule at a reactor's pressure can be far slower, and a surface far faster. The rates aren't checked against measurements, and an error of 10 kJ/mol changes one 8-fold at 300 °C. The methods share their entropies, whose error can be tenfold too, and isn't in the spread.", "200 °C": {"log10_of_the_rate_per_s": {"ωB97M-V": -1.2, "PBE0-D3(BJ)": -0.7, "r²SCAN-D4": -0.5, "ωB97M(2)": -1.3}, "spread_across_methods_in_powers_of_ten": 0.8, "in_ωB97M-V": {"set_by": "the products' parting", "ΔH_kJ_per_mol": 177, "log10_of_the_prefactor_of_exp(−ΔH/RT)_per_s": 18.4}}, "300 °C": {"log10_of_the_rate_per_s": {"ωB97M-V": 2.3, "PBE0-D3(BJ)": 2.7, "r²SCAN-D4": 2.9, "ωB97M(2)": 2.2}, "spread_across_methods_in_powers_of_ten": 0.7, "in_ωB97M-V": {"set_by": "the products' parting", "ΔH_kJ_per_mol": 176, "log10_of_the_prefactor_of_exp(−ΔH/RT)_per_s": 18.3}}, "400 °C": {"log10_of_the_rate_per_s": {"ωB97M-V": 4.8, "PBE0-D3(BJ)": 5.1, "r²SCAN-D4": 5.3, "ωB97M(2)": 4.7}, "spread_across_methods_in_powers_of_ten": 0.6, "in_ωB97M-V": {"set_by": "the products' parting", "ΔH_kJ_per_mol": 174, "log10_of_the_prefactor_of_exp(−ΔH/RT)_per_s": 18.3}}}, "species": [{"species": "[Ca(Me-amd)2]2", "name": "bis(N,N'-dimethylacetamidinato)calcium dimer", "formula": "C16H36Ca2N8", "spin": "singlet", "starts_relaxed": {"by the learned potential": 88, "by DFT, until clearly higher": 4}, "in_PBE0-D3(BJ)": {"bonds_to_the_centre": [{"ligand": "Me-amd", "count": 2, "binds": "by 2 of its 2 possible donor atoms", "distances_Å": {"Ca–N": [2.34, 2.343]}, "sum_of_those_bonds'_orders": 0.38, "ligand's_intrinsic_charge_e": -0.87}, {"ligand": "Me-amd", "count": 2, "binds": "bridging", "distances_Å": {"Ca–N": [2.472, 2.474, 2.568, 2.572]}, "sum_of_those_bonds'_orders": 0.4, "ligand's_intrinsic_charge_e": -0.87}], "angles_degrees": {"N–Ca–N": [52, 58, 82, 101, 102, 107, 118, 119, 124, 125, 156, 157]}, "distance_between_the_centres_Å": 3.105, "bond_order_between_the_centres": 0.0, "centre's_charge_e": {"intrinsic": 1.74, "Bader": 1.58}, "dipole_moment_D": 0.01, "highest_filled_level_eV": -5.02, "orbital_gap_eV": 4.6, "zero_point_energy_kJ_per_mol": 1374.1, "entropy_at_298_K_J_per_mol_K": 937, "strongest_harmonic_infrared_bands_[cm⁻¹,km/mol]": [[334, 352], [1584, 462], [1597, 1231], [2963, 576], [2989, 345]], "atoms_Å": "Ca 0.000 0.000 0.000; C -2.774 2.128 -0.966; N -2.029 0.927 -0.720; C -2.560 -0.265 -0.955; C -3.958 -0.445 -1.485; N -1.798 -1.323 -0.702; C -2.312 -2.641 -0.935; H -3.691 2.209 -0.365; H -3.065 2.258 -2.018; H -2.155 2.988 -0.704; H -4.473 0.499 -1.639; H -4.546 -1.053 -0.793; H -3.932 -0.986 -2.433; H -1.544 -3.375 -0.680; H -2.590 -2.827 -1.983; H -3.196 -2.883 -0.326; C 0.224 0.388 3.602; N 0.732 -0.138 2.359; C 1.001 -1.430 2.229; C 0.726 -2.458 3.286; N 1.544 -1.756 1.061; C 1.807 -3.140 0.759; H 0.099 1.467 3.499; H -0.756 -0.021 3.878; H 0.903 0.224 4.447; H 0.271 -2.029 4.174; H 0.064 -3.229 2.888; H 1.655 -2.955 3.573; H 0.895 -3.751 0.727; H 2.269 -3.205 -0.226; H 2.493 -3.617 1.471; Ca 2.904 0.307 1.055; C 6.284 0.296 -0.260; N 5.219 0.375 0.699; C 5.474 0.562 1.986; C 6.871 0.704 2.530; N 4.429 0.624 2.803; C 4.634 0.824 4.208; H 6.890 1.212 -0.322; H 6.977 -0.538 -0.082; H 5.856 0.137 -1.252; H 7.631 0.636 1.756; H 6.979 1.663 3.041; H 7.064 -0.072 3.274; H 3.665 0.848 4.711; H 5.219 0.024 4.685; H 5.138 1.771 4.448; C 2.522 -0.094 -2.603; N 2.023 0.431 -1.357; C 1.899 1.739 -1.173; C 2.168 2.767 -2.231; N 1.507 2.081 0.049; C 1.254 3.466 0.355; H 2.566 -1.182 -2.531; H 3.536 0.252 -2.840; H 1.882 0.143 -3.462; H 2.475 2.323 -3.174; H 2.948 3.454 -1.896; H 1.270 3.366 -2.401; H 2.132 4.109 0.213; H 0.962 3.549 1.403; H 0.438 3.894 -0.241"}}, {"species": "Ca(Me-amd)2", "name": "bis(N,N'-dimethylacetamidinato)calcium", "formula": "C8H18CaN4", "spin": "singlet", "starts_relaxed": {"by the learned potential": 32, "by DFT, until clearly higher": 1}, "in_PBE0-D3(BJ)": {"bonds_to_the_centre": [{"ligand": "Me-amd", "count": 2, "binds": "by 2 of its 2 possible donor atoms", "distances_Å": {"Ca–N": [2.32, 2.323]}, "sum_of_those_bonds'_orders": 0.38, "ligand's_intrinsic_charge_e": -0.88}], "angles_degrees": {"N–Ca–N": [59, 139, 140]}, "centre's_charge_e": {"intrinsic": 1.75, "Bader": 1.6}, "dipole_moment_D": 0.02, "highest_filled_level_eV": -5.27, "orbital_gap_eV": 4.87, "zero_point_energy_kJ_per_mol": 685.9, "entropy_at_298_K_J_per_mol_K": 556, "strongest_harmonic_infrared_bands_[cm⁻¹,km/mol]": [[377, 192], [1239, 221], [1431, 388], [1577, 1098], [2973, 509]], "atoms_Å": "Ca 0.000 0.000 0.000; C 2.562 2.437 -0.762; N 1.914 1.162 -0.617; C 2.553 0.040 -0.926; C 3.967 0.027 -1.440; N 1.892 -1.103 -0.764; C 2.539 -2.345 -1.081; H 2.854 2.665 -1.796; H 3.460 2.545 -0.138; H 1.871 3.223 -0.452; H 4.007 -0.468 -2.413; H 4.386 1.024 -1.541; H 4.604 -0.552 -0.768; H 1.853 -3.170 -0.880; H 3.443 -2.532 -0.483; H 2.833 -2.428 -2.137; C -3.359 0.128 -1.336; N -2.291 0.053 -0.377; C -2.554 -0.028 0.923; C -3.957 -0.044 1.467; N -1.517 -0.096 1.752; C -1.747 -0.186 3.166; H -3.993 1.016 -1.217; H -2.931 0.182 -2.339; H -4.020 -0.749 -1.325; H -4.710 0.035 0.688; H -4.096 0.779 2.171; H -4.130 -0.967 2.025; H -2.279 0.683 3.578; H -0.787 -0.242 3.683; H -2.318 -1.078 3.461"}}], "notes_on_the_results": {"remarks": ["The dimer is bridged by 2 Me-amd."]}, "run_times": ["search over shapes, conformers and spins, with the learned potential OrbMol-v2, 2 runs (31 to 62 atoms): 216 to 1,629 s each on 4 vCPUs (AMD EPYC).", "PBE0-D3(BJ) relaxations and vibrations, in the DFT code (62 atoms): 3,005 s on 32 vCPUs (AMD EPYC).", "single points in four functionals, with PBE0's charges and bond orders, in the DFT code (62 atoms): 835 s on 32 vCPUs (AMD EPYC).", "PBE0-D3(BJ) relaxations and vibrations, in the DFT code (31 atoms): 279 s on 16 vCPUs (AMD EPYC).", "single points in four functionals, with PBE0's charges and bond orders, in the DFT code (31 atoms): 192 s on 16 vCPUs (AMD EPYC)."]}